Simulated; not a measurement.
{"formula": "YAc(CN2)3", "space_group": "R3", "property": "spin–orbit splittings at the band edges", "method": {"name": "r²SCAN with spin–orbit coupling", "program": "dft", "known_error": "In our tests on 11 semiconductors with no atom heavier than tellurium, r²SCAN's split-off energies were typically 5% under the measured ones (in Carrier and Wei, arXiv:cond-mat/0403409), while its gaps are usually too narrow, and its spin splittings have had only one test against measurement (Sakano et al., arXiv:1205.3005)."}, "notes": ["The bands, and so the gap, were made self-consistent with spin–orbit coupling, with no atom moved.", "Coordinates of k are in the reciprocal axes of the conventional cell.", "The remaining notes are on the crystal's structure and ground state.", "The gap in r²SCAN is typically 20 to 30% too narrow, by our tests."], "values": {"r²SCAN_gap_without_the_coupling_eV": 4.18, "r²SCAN_gap_with_the_coupling_eV": 4.16, "valence_top_at": "near k = (0.16, 0.26, 0.49)", "conduction_bottom_at": "near k = (0.01, 0.01, 0)", "valence_spin_splitting_meV": 28, "conduction_spin_splitting_meV": 2, "conduction_spin_splitting_coefficient_α_eV_Å": 0.06}, "structure": {"cell": {"a": 6.756, "c": 14.963}, "sites": [["Y", "3a", 0, 0, 0], ["Ac", "3a", 0, 0, 0.3639], ["C", "9b", 0.1042, 0.3624, 0.8396], ["N", "9b", 0.0019, 0.4975, 0.5799], ["N", "9b", 0.0153, 0.2844, 0.0991]], "relaxed_in": "r²SCAN", "starting_structure": "a calculated one from the Alexandria database"}, "ground_state": {"method": "r²SCAN", "program": "dft", "energy_above_hull_meV_per_atom": 58, "magnetic_order": "none"}, "notes_on_the_results": {"notes": ["Without the coupling, neither edge is a threefold level that lies clear of the other bands, so no split-off energy is given.", "Spins at the valence edge: the band's two branches lie 28 meV apart. The edge is a valley away from the k-points at which time reversal makes them meet, so it has no linear coefficient. Of such points the band comes nearest to the edge at the zone-boundary point k = (0.5, 0, 0.5), 103 meV lower, near which its branches part by 2αk, with α of 0.33 eV Å roughly along [2 1 0], 0.08 roughly along [0 1 0], and next to nothing at right angles to both.", "Spins at the conduction edge: the band's two branches lie 2.4 meV apart. The edge lies 0.019 Å⁻¹ from Γ, where time reversal makes them meet, and under 1 meV lower than the band there. Near Γ they part by 2αk, with a linear coefficient α of 0.06 eV Å across [0 0 1] and next to nothing along it. The spins mix Rashba's pattern with a radial one. Their component along any one axis makes up at most 50% of their squared length, with each direction of k weighted by its splitting squared. Rashba's pattern makes up 75% of the spins' squared length, with the same weights."]}, "run_times": {"this_property": ["r²SCAN+SOC single point with band energies (11 atoms, 4×4×4 k-mesh, with a search for the band edges over many further k-points): 2.7 min on 16 vCPUs (Intel Xeon)."]}}